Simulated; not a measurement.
{"material": "Ni(001) on Pt₂Si(101) (ThH₂ structure)", "family": "metal films on ceramics with which they would react", "design": {"metal": "Ni(001)", "substrate": "Pt2Si(101)"}, "interface": "Ni(001) on Pt₂Si(101) (ThH₂ structure)", "metal_structure": "fcc", "model": "A clean film on a clean face, at 0 K. It is strained to a common cell with at least six of its atoms to a layer, and never to a smaller one or a multiple of that, even where the two lattices match, so it usually meets the face at many different sites. The work of adhesion is the work to part them, or twice the metal's surface energy if that is less. The contact angle follows from it by the Young–Dupré equation.", "method": "r²SCAN+rVV10 with PAW at 450 eV, in the DFT code. The learned potential PET-MAD searched for the face's reconstruction and the film's placing, and DFT relaxed the lowest that it found, with the ceramic's lower half held and the film's outer layers rigid. There is no dipole correction. Each material's crystal and surface energy, and an insulator's band edges, were calculated once beforehand, and aren't among this design's timed runs.", "check_against_measurements": {"summary": "This method failed its check. On 45 pairs that would react, changes in the work of adhesion were 1.3 J/m² from those of liquid drops, mostly read at second hand, where 0.45 was allowed and predicting none gives 0.94. Under half of the large changes had the right sign. The drops' works were divided by 0.78, for temperature. A real drop lies on the products of its reaction, while this film lies on the unreacted crystal. The angle was not scored, and the height and any barrier are unchecked.", "properties": {}}, "warnings": ["The pair was screened for reactions by a potential with no spin, which can miss this metal's."], "work_of_adhesion_J_per_m2": 3.39, "work_to_part_J_per_m2": 3.39, "work_to_part_before_sides_relax_J_per_m2": 3.7, "work_to_part_by_PET_MAD_J_per_m2": 3.0, "given_back_as_sides_relax_J_per_m2": {"film": 0.22, "ceramic": 0.09}, "contact_angle_degrees": 81, "metal_surface_energy_J_per_m2": 2.91, "ceramic_surface_energy_mean_of_both_faces_J_per_m2": 1.71, "first_layer_above_highest_ceramic_atom_angstrom": 1.91, "first_layer_to_nearest_ceramic_atom": {"Ni–Pt": {"least_angstrom": 2.33, "mean_angstrom": 2.53, "film_atoms": 14, "film_atoms_near_the_least": 13, "near_means_within_angstrom": 0.35}, "Ni–Si": {"least_angstrom": 2.45, "mean_angstrom": 2.85, "film_atoms": 14, "film_atoms_near_the_least": 7, "near_means_within_angstrom": 0.35}}, "in_the_top_angstrom_of_a_cell_of_the_bare_face": "1 Pt and 1 Si", "area_angstrom2": 84.0, "film_principal_strains": [0.0237, -0.0241], "angle_as_laid_between_film_shortest_in_plane_bond_and_face_shortest_repeat_degrees": 17.7, "k_mesh": [3, 3, 1], "crystals": ["Pt₂Si is indexed in I4/mmm, with a = 3.935 Å, c = 5.933 Å, as DFT relaxed it. It started from the Crystallography Open Database's entry 1539010, which PET-MAD relaxed first."], "structure_relaxed_by_PET_MAD": {"cell_angstrom": [[-3.806, -6.887, 0.0], [10.298, -3.444, 0.0], [0.0, 0.0, 25.949]], "elements": ["Pt", "Pt", "Pt", "Pt", "Pt", "Pt", "Si", "Si", "Si", "Si", "Si", "Si", "Pt", "Pt", "Pt", "Pt", "Pt", "Pt", "Pt", "Pt", "Pt", "Pt", "Pt", "Pt", "Si", "Si", "Si", "Si", "Si", "Si", "Pt", "Pt", "Pt", "Pt", "Pt", "Pt", "Pt", "Pt", "Pt", "Pt", "Pt", "Pt", "Si", "Si", "Si", "Si", "Si", "Si", "Pt", "Pt", "Pt", "Pt", "Pt", "Pt", "Ni", "Ni", "Ni", "Ni", "Ni", "Ni", "Ni", "Ni", "Ni", "Ni", "Ni", "Ni", "Ni", "Ni", "Ni", "Ni", "Ni", "Ni", "Ni", "Ni", "Ni", "Ni", "Ni", "Ni", "Ni", "Ni", "Ni", "Ni", "Ni", "Ni", "Ni", "Ni", "Ni", "Ni", "Ni", "Ni", "Ni", "Ni", "Ni", "Ni", "Ni", "Ni", "Ni", "Ni", "Ni", "Ni", "Ni", "Ni", "Ni", "Ni", "Ni", "Ni", "Ni", "Ni", "Ni", "Ni"], "positions_angstrom": [[3.662, -4.274, 5.5], [-0.405, -4.274, 5.5], [1.759, -7.718, 5.5], [1.498, -0.83, 5.5], [7.729, -4.274, 5.5], [5.826, -7.718, 5.5], [1.659, -5.414, 6.004], [-2.408, -5.414, 6.004], [3.562, -1.97, 6.004], [-0.505, -1.97, 6.004], [5.726, -5.414, 6.004], [3.823, -8.858, 6.004], [3.76, -6.575, 6.941], [-0.307, -6.575, 6.941], [5.663, -3.131, 6.941], [1.596, -3.131, 6.941], [7.827, -6.575, 6.941], [5.924, -10.019, 6.941], [1.727, -5.451, 8.523], [-2.34, -5.451, 8.523], [3.63, -2.007, 8.523], [-0.437, -2.007, 8.523], [5.794, -5.451, 8.523], [3.891, -8.895, 8.523], [3.806, -6.599, 9.353], [-0.26, -6.599, 9.353], [5.71, -3.156, 9.353], [1.643, -3.156, 9.353], [7.874, -6.599, 9.353], [5.97, -10.043, 9.353], [3.726, -4.307, 10.184], [-0.35, -4.297, 10.212], [1.797, -7.726, 10.197], [1.534, -0.858, 10.189], [7.778, -4.313, 10.177], [5.871, -7.734, 10.183], [3.82, -6.609, 11.776], [-0.306, -6.607, 11.766], [5.762, -3.152, 11.734], [1.718, -3.159, 11.752], [7.897, -6.621, 11.775], [5.96, -10.042, 11.733], [3.744, -4.337, 12.763], [-0.389, -4.353, 12.889], [1.908, -7.762, 12.817], [1.693, -0.908, 12.886], [7.872, -4.34, 12.757], [5.877, -7.732, 12.752], [1.678, -5.464, 13.247], [-2.449, -5.469, 13.339], [3.767, -2.034, 13.322], [-0.33, -2.023, 13.226], [5.831, -5.432, 13.288], [3.925, -8.918, 13.349], [7.317, -10.737, 15.089], [8.9, -12.427, 15.315], [0.368, -10.758, 15.094], [2.094, -8.933, 15.114], [3.738, -10.777, 15.09], [5.403, -12.394, 15.466], [7.125, -14.101, 15.062], [8.916, -15.786, 15.484], [1.994, -12.432, 15.626], [3.677, -14.045, 15.231], [5.434, -15.78, 15.321], [10.88, -10.558, 15.12], [0.214, -14.052, 15.242], [5.751, -8.898, 15.119], [7.412, -8.972, 16.929], [9.074, -10.665, 16.946], [10.721, -12.372, 16.912], [2.24, -7.274, 16.976], [3.901, -8.967, 16.877], [5.583, -10.602, 16.948], [7.226, -12.372, 16.982], [8.902, -14.064, 17.009], [2.091, -10.584, 16.987], [3.761, -12.362, 17.07], [5.419, -14.127, 17.018], [7.093, -15.825, 16.995], [0.255, -12.383, 17.082], [1.916, -14.21, 17.026], [7.318, -10.665, 18.715], [8.981, -12.387, 18.715], [0.346, -10.665, 18.715], [2.17, -8.943, 18.715], [3.832, -10.665, 18.715], [5.495, -12.387, 18.715], [7.158, -14.109, 18.715], [8.821, -15.831, 18.715], [2.009, -12.387, 18.715], [3.672, -14.109, 18.715], [5.335, -15.831, 18.715], [10.804, -10.665, 18.715], [0.186, -14.109, 18.715], [5.656, -8.943, 18.715], [7.399, -8.943, 20.449], [9.062, -10.665, 20.449], [10.724, -12.387, 20.449], [2.25, -7.221, 20.449], [3.913, -8.943, 20.449], [5.576, -10.665, 20.449], [7.238, -12.387, 20.449], [8.901, -14.109, 20.449], [2.09, -10.665, 20.449], [3.752, -12.387, 20.449], [5.415, -14.109, 20.449], [7.078, -15.83, 20.449], [0.266, -12.387, 20.449], [1.929, -14.109, 20.449]]}, "structure_relaxed_by_DFT": {"cell_angstrom": [[-3.806, -6.887, 0.0], [10.298, -3.444, 0.0], [0.0, 0.0, 25.949]], "elements": ["Pt", "Pt", "Pt", "Pt", "Pt", "Pt", "Si", "Si", "Si", "Si", "Si", "Si", "Pt", "Pt", "Pt", "Pt", "Pt", "Pt", "Pt", "Pt", "Pt", "Pt", "Pt", "Pt", "Si", "Si", "Si", "Si", "Si", "Si", "Pt", "Pt", "Pt", "Pt", "Pt", "Pt", "Pt", "Pt", "Pt", "Pt", "Pt", "Pt", "Si", "Si", "Si", "Si", "Si", "Si", "Pt", "Pt", "Pt", "Pt", "Pt", "Pt", "Ni", "Ni", "Ni", "Ni", "Ni", "Ni", "Ni", "Ni", "Ni", "Ni", "Ni", "Ni", "Ni", "Ni", "Ni", "Ni", "Ni", "Ni", "Ni", "Ni", "Ni", "Ni", "Ni", "Ni", "Ni", "Ni", "Ni", "Ni", "Ni", "Ni", "Ni", "Ni", "Ni", "Ni", "Ni", "Ni", "Ni", "Ni", "Ni", "Ni", "Ni", "Ni", "Ni", "Ni", "Ni", "Ni", "Ni", "Ni", "Ni", "Ni", "Ni", "Ni", "Ni", "Ni", "Ni", "Ni"], "positions_angstrom": [[3.662, -4.274, 5.5], [-0.405, -4.274, 5.5], [1.759, -7.718, 5.5], [1.498, -0.83, 5.5], [7.729, -4.274, 5.5], [5.826, -7.718, 5.5], [1.659, -5.414, 6.004], [-2.408, -5.414, 6.004], [3.562, -1.97, 6.004], [-0.505, -1.97, 6.004], [5.726, -5.414, 6.004], [3.823, -8.858, 6.004], [3.76, -6.575, 6.941], [-0.307, -6.575, 6.941], [5.663, -3.131, 6.941], [1.596, -3.131, 6.941], [7.827, -6.575, 6.941], [5.924, -10.019, 6.941], [1.727, -5.451, 8.523], [-2.34, -5.451, 8.523], [3.63, -2.007, 8.523], [-0.437, -2.007, 8.523], [5.794, -5.451, 8.523], [3.891, -8.895, 8.523], [3.806, -6.599, 9.353], [-0.26, -6.599, 9.353], [5.71, -3.156, 9.353], [1.643, -3.156, 9.353], [7.874, -6.599, 9.353], [5.97, -10.043, 9.353], [3.734, -4.312, 10.175], [-0.336, -4.303, 10.208], [1.802, -7.734, 10.189], [1.54, -0.86, 10.185], [7.788, -4.319, 10.169], [5.879, -7.738, 10.183], [3.827, -6.622, 11.763], [-0.287, -6.629, 11.758], [5.782, -3.167, 11.72], [1.742, -3.163, 11.741], [7.921, -6.633, 11.762], [5.975, -10.056, 11.728], [3.76, -4.355, 12.742], [-0.376, -4.359, 12.823], [1.919, -7.765, 12.77], [1.73, -0.922, 12.886], [7.904, -4.354, 12.748], [5.89, -7.753, 12.755], [1.69, -5.467, 13.229], [-2.43, -5.482, 13.321], [3.806, -2.057, 13.314], [-0.294, -2.033, 13.213], [5.859, -5.448, 13.229], [3.929, -8.932, 13.34], [7.32, -10.73, 15.122], [8.926, -12.398, 15.314], [0.335, -10.751, 15.132], [2.121, -8.936, 15.16], [3.795, -10.76, 15.136], [5.438, -12.403, 15.444], [7.129, -14.13, 15.085], [8.881, -15.804, 15.472], [2.001, -12.394, 15.556], [3.664, -14.052, 15.228], [5.41, -15.797, 15.334], [10.871, -10.581, 15.159], [0.216, -14.045, 15.249], [5.731, -8.919, 15.159], [7.387, -8.962, 16.939], [9.07, -10.661, 16.966], [10.742, -12.371, 16.929], [2.247, -7.248, 16.986], [3.912, -8.956, 16.894], [5.584, -10.634, 16.964], [7.249, -12.379, 16.985], [8.911, -14.074, 17.006], [2.1, -10.609, 16.997], [3.764, -12.367, 17.049], [5.415, -14.118, 17.013], [7.077, -15.821, 17.003], [0.266, -12.38, 17.061], [1.92, -14.164, 17.016], [7.321, -10.661, 18.737], [8.984, -12.382, 18.737], [0.349, -10.661, 18.737], [2.172, -8.939, 18.737], [3.835, -10.661, 18.737], [5.498, -12.382, 18.737], [7.161, -14.104, 18.737], [8.824, -15.826, 18.737], [2.012, -12.382, 18.737], [3.675, -14.104, 18.737], [5.338, -15.826, 18.737], [10.807, -10.661, 18.737], [0.189, -14.104, 18.737], [5.658, -8.939, 18.737], [7.401, -8.939, 20.47], [9.064, -10.66, 20.47], [10.727, -12.382, 20.47], [2.252, -7.217, 20.47], [3.915, -8.939, 20.47], [5.578, -10.66, 20.47], [7.241, -12.382, 20.47], [8.904, -14.104, 20.47], [2.092, -10.66, 20.47], [3.755, -12.382, 20.47], [5.418, -14.104, 20.47], [7.081, -15.826, 20.47], [0.269, -12.382, 20.47], [1.932, -14.104, 20.47]]}, "notes_on_the_results": {"warnings": ["By PET-MAD's energies of known phases, these two would react, by 0.05 eV an atom. This is their contact before any new phase has grown."]}, "run_times": ["search of a film's placings with PET-MAD (110 atoms): 46 s on 16 vCPUs (Intel Xeon).", "r²SCAN+rVV10 relaxation of a slab (110 atoms): 812 s on 60 vCPUs (Intel Xeon).", "r²SCAN+rVV10 relaxation of a slab, 4 runs (54 to 56 atoms): 56 to 1,525 s each on 16 vCPUs (Intel Xeon)."]}